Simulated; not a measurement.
{"formula": "YMgPtAu", "space_group": "F-43m", "property": "orbital make-up of the electronic states", "method": {"name": "r²SCAN, with Löwdin's projections of the states", "program": "our DFT code", "known_error": "In our tests on 61 crystals, our DFT code and VASP agreed within 0.05 eV on a centre and 1 point on a share nine times in ten, but another choice of orbitals often changes a share by 10 to 60% of itself, and typically moves a centre by 0.1 eV, or by 0.3 for an early metal's d and 0.7 for a metal's p."}, "notes": ["Our DFT code projects the states on free atoms' orbitals, made orthogonal by Löwdin's method, and our own script averages over energy, so counts and shares are approximate.", "A shell's centre is the mean energy of the middle 80% of its filled states, over all its element's atoms, and its marks are the means around their 10% and 90% points. Its count includes its share of the bonds, so a formally empty shell has one too.", "Energies are from the Fermi level, and states are counted down to −12 eV, or −17 for Y 4d. A shell may have gaps between its marks, so its centre is a mean and needn't be a level. Weight in a distant band can pull a mark far out, and the centre too.", "Densities of states are of both spins, and are converged to about 5%, except beside narrow peaks and in dips. Those at the Fermi level are averaged over about 0.1 eV, so beside a steep edge they take in its tail.", "The d shell of Y is wide enough to take in part of the neighbours' states, so its weight in the filled states and at the Fermi level can be too high.", "These states are calculated without spin–orbit coupling, which would split Au 5d and Pt 5d."], "caution": "Some of these results are doubtful; see the notes after them.", "values": {"filled_shells": {"Y 4d": {"electrons_per_atom": 2.4, "centre_eV": -2.96, "lower_mark_eV": -5.6, "upper_mark_eV": -0.3}, "Pt 5d": {"electrons_per_atom": 9.2, "centre_eV": -3.06, "lower_mark_eV": -4.3, "upper_mark_eV": -2.1}, "Au 5d": {"electrons_per_atom": 9.7, "centre_eV": -5.1, "lower_mark_eV": -5.7, "upper_mark_eV": -3.8}}, "states_at_the_fermi_level_per_eV_per_atom": 0.52, "mean_states_per_eV_per_atom_in_ranges_from_the_fermi_level": {"−1.5 to 0 eV": 0.36, "−0.3 to 0 eV": 0.55, "0 to 0.3 eV": 0.47, "0 to 1.5 eV": 0.43}, "shares_at_the_fermi_level_percent": {"Y 4d": 42, "Pt 5d": 10, "Au 5d": 3, "the rest": 45}, "states_at_the_fermi_level_per_eV_per_atom_of_its_element": {"Y 4d": 0.86, "Pt 5d": 0.21, "Au 5d": 0.071}}, "structure": {"cell": {"a": 6.794}, "sites": [["Y", "4a", 0, 0, 0], ["Mg", "4b", 0.5, 0.5, 0.5], ["Pt", "4c", 0.25, 0.25, 0.25], ["Au", "4d", 0.75, 0.75, 0.75]], "relaxed_in": "r²SCAN", "starting_structure": "a calculated one from the Alexandria database"}, "ground_state": {"method": "r²SCAN", "program": "our DFT code", "energy_above_hull_meV_per_atom": 56, "magnetic_order": "none"}, "notes_on_the_results": {"notes": ["Within 1.5 eV of the Fermi level the density of states, per eV and atom and averaged over about 0.1 eV, is highest (0.56) at −0.10 eV. It stays above half of that from −1.28 to +1.38 eV. Within 1.5 eV of the Fermi level it is lowest (0.22) at the lower end of that range.", "The rest of the states lies in shells that aren't named, such as most elements' outer s, or in no orbital, as between the atoms. At the Fermi level it is so large that the named shells are a poor description. Most metals' empty p shells aren't projected on, so their neighbours' counts and shares take in part of that weight."]}, "run_times": {"this_property": ["Our DFT code, r²SCAN single point with density of states (4 atoms, 9×9×9 k-mesh, 17×17×17 k-mesh for the density of states): 21 s on 4 vCPUs (AMD EPYC)."]}}